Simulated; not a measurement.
{"formula": "LiZnBO3", "space_group": "P-1", "property": "lattice thermal conductivity", "of": {"temperature_K": 300}, "method": {"name": "the phonons' Boltzmann equation by relaxation times, with three-phonon and isotope scattering, and wave-like tunnelling between branches, on forces from r²SCAN", "program": "The DFT code and phono3py 4.13, with our own scripts for the force constants", "known_error": "In our tests near 300 K, some in PBEsol, crystals that were too anharmonic for this method or had imaginary modes came out at 0.3 to 4 times the measured value."}, "notes": ["The crystal is taken as perfectly ordered, and any mixing of its elements on one kind of site, as in a solid solution, would usually lower the conductivity, and greatly if their masses differ widely.", "An element's sites are numbered in the order in which the structure lists them.", "The remaining notes are on the crystal's structure and ground state.", "The gap in r²SCAN is typically 20 to 30% too narrow, by our tests."], "caution": "Some of these results are doubtful; see the notes after them.", "values": {"conductivity_W_per_m_K": null}, "structure": {"cell": {"a": 5.06, "b": 6.006, "c": 7.989, "alpha": 103.46, "beta": 89.96, "gamma": 90.47}, "sites": [["Li", "2i", 0.1733, 0.2723, 0.1029], ["Li", "2i", 0.1774, 0.9693, 0.7738], ["Zn", "2i", 0.322, 0.1551, 0.4204], ["Zn", "2i", 0.3426, 0.4618, 0.7829], ["B", "2i", 0.1737, 0.6641, 0.4133], ["B", "2i", 0.3341, 0.8368, 0.0759], ["O", "2i", 0.0983, 0.3253, 0.5988], ["O", "2i", 0.2007, 0.9965, 0.1973], ["O", "2i", 0.2004, 0.7343, 0.9273], ["O", "2i", 0.3, 0.8345, 0.5346], ["O", "2i", 0.3064, 0.4901, 0.3045], ["O", "2i", 0.4034, 0.2128, 0.9025]], "relaxed_in": "r²SCAN", "starting_structure": "a calculated one from the Materials Cloud three-dimensional crystals database, as copied in the data set Massive Atomic Diversity"}, "ground_state": {"method": "r²SCAN", "program": "dft", "energy_above_hull_meV_per_atom": 0, "magnetic_order": "none"}, "notes_on_the_results": {"notes": ["The conductivity isn't settled, since the fitted force constants give imaginary phonons, among them one of 10i cm⁻¹ at Γ, moving the atoms mostly along b, with 78% of its kinetic energy on Zn (72% on Zn1) and 17% on O, which may be the fit's error or a real instability.", "With the imaginary modes simply left out, phono3py gives 1.2 W/(m K) at 300 K, as a mean over directions, with principal values from 0.71 to 1.6. That is by relaxation times and tunnelling, and without four-phonon scattering. It may be far off, and counts as no value. In our test in DFT, five real crystals with modes of up to 110i cm⁻¹ came out at 0.3 to 1.9 times their measured conductivities.", "Its harmonic spectrum, by frozen waves, leaves it unsettled whether any mode is imaginary. The lowest came out at 6i cm⁻¹ at Γ."]}, "run_times": {"this_property": ["Drawing of randomly displaced supercells: 5 s on 4 vCPUs (AMD EPYC).", "r²SCAN single point, 128 runs: from 5 s (72 atoms, 2×2×2 k-mesh) to 19 s (120 atoms, 2×2×2 k-mesh) on 16 vCPUs, summing to 20 min.", "r²SCAN single point, 18 runs: from 11 s (72 atoms, 4 k-points) to 15 s (96 atoms, 2 k-points) on 4 vCPUs (AMD EPYC), summing to 4.0 min.", "r²SCAN DFPT permittivity and Born charges with their ground state (24 atoms, 48 k-points, further k-points of its own for the field's response): 19 s on 16 vCPUs (AMD EPYC).", "phono3py, harmonic phonons, after a fit of force constants to given forces (24 atoms, 245 q-points): 17 min on 16 vCPUs (AMD EPYC).", "phono3py, phonon Boltzmann transport by relaxation times with three-phonon scattering, after a fit of force constants to given forces (24 atoms, 245 q-points): 20 min on 16 vCPUs (AMD EPYC).", "Together these used 15 vCPU-hours."]}}